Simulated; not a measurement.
{"formula": "Sr2AlO3F", "space_group": "P4/nmm", "property": "Raman spectrum", "method": {"name": "harmonic modes at Γ, from force constants, Born charges and Raman tensors by perturbation theory in r²SCAN, with Placzek's formula for a powder's areas at 532 nm and 300 K, off resonance", "program": "The DFT code, with our own scripts for the modes, their symmetries and their areas", "known_error": "In our tests on 40 insulators, half of 110 measured Raman lines were met within 1.4%, and nine in ten within 7%; the line of largest area was the one that is measured strongest in 8 of 10 crystals (whose spectra we took from memory), and no efficiency was set against a measured one."}, "notes": ["Strongest means of largest area. Widths aren't calculated, and a narrow line may stand taller.", "Only a few kinds of bond are examined in naming a mode's motion, so it may also stretch others.", "The remaining notes are on the crystal's structure and ground state.", "The gap in r²SCAN is typically 20 to 30% too narrow, by our tests."], "values": {"lines_allowed_by_symmetry": 14, "strongest_line_cm-1": 212, "strongest_line_percent_of_area": 43, "strongest_line_efficiency_1e-9_per_cm_per_sr": 20, "total_efficiency_1e-9_per_cm_per_sr": 46, "lines": [{"frequency_cm-1": 66, "symmetry": "Eg", "area_percent_of_strongest": 4, "kinetic_energy_and_motion": "Sr 70%, O 17%"}, {"frequency_cm-1": 131, "symmetry": "Eg", "area_percent_of_strongest": 2, "kinetic_energy_and_motion": "Sr 98%"}, {"frequency_cm-1": 140, "symmetry": "A1g", "area_percent_of_strongest": 31, "kinetic_energy_and_motion": "Sr 68%, O 20%"}, {"frequency_cm-1": 181, "symmetry": "Eg", "area_percent_of_strongest": "<1", "kinetic_energy_and_motion": "F 92%"}, {"frequency_cm-1": 212, "symmetry": "A1g", "area_percent_of_strongest": 100, "kinetic_energy_and_motion": "Sr 94%"}, {"frequency_cm-1": 232, "symmetry": "Eg", "area_percent_of_strongest": 11, "kinetic_energy_and_motion": "O 50%, Sr 23%, Al 22%"}, {"frequency_cm-1": 250, "symmetry": "A1g", "area_percent_of_strongest": 16, "kinetic_energy_and_motion": "F 63%, Al 19%"}, {"frequency_cm-1": 294, "symmetry": "A1g", "area_percent_of_strongest": 11, "kinetic_energy_and_motion": "F 34%, Sr 28%, Al 24%"}, {"frequency_cm-1": 304, "symmetry": "B1g", "area_percent_of_strongest": 1, "kinetic_energy_and_motion": "O 100%"}, {"frequency_cm-1": 326, "symmetry": "Eg", "area_percent_of_strongest": "<1", "kinetic_energy_and_motion": "O 91%"}, {"frequency_cm-1": 428, "symmetry": "Eg", "area_percent_of_strongest": 6, "kinetic_energy_and_motion": "Al 52%, O 48%; stretches Al–O"}, {"frequency_cm-1": 563, "symmetry": "A1g", "area_percent_of_strongest": 4, "kinetic_energy_and_motion": "O 94%"}, {"frequency_cm-1": 627, "symmetry": "Eg", "area_percent_of_strongest": "<1", "kinetic_energy_and_motion": "O 92%; stretches Al–O"}, {"frequency_cm-1": 715, "symmetry": "A1g", "area_percent_of_strongest": 45, "kinetic_energy_and_motion": "O 59%, Al 40%; stretches Al–O"}], "optical_modes_by_where_symmetry_allows_them": {"Raman": "6A1g + B1g + 7Eg", "infrared": "5A2u + 6Eu", "neither Raman nor infrared": "B2u"}, "mean_electronic_permittivity": 3.09}, "structure": {"origin_choice": 2, "cell": {"a": 3.725, "c": 13.21}, "sites": [["Sr", "2c", 0.25, 0.25, 0.1018], ["Sr", "2c", 0.25, 0.25, 0.3765], ["Al", "2c", 0.25, 0.25, 0.7743], ["O", "2c", 0.25, 0.25, 0.9117], ["O", "4f", 0.75, 0.25, 0.2513], ["F", "2c", 0.25, 0.25, 0.5686]], "relaxed_in": "r²SCAN", "starting_structure": "a calculated one, made by putting other elements into a structure from the Materials Project or the Crystallography Open Database and relaxing it with the learned potential PET-OMat"}, "ground_state": {"method": "r²SCAN", "program": "dft", "energy_above_hull_meV_per_atom": 17, "magnetic_order": "none"}, "notes_on_the_results": {"notes": ["In the vibration at 212 cm⁻¹, with the largest move of an atom taken as 0.1 Å, the first-order changes of length include 0.00 to +0.03 Å for Al–O (1.81 to 1.89 Å long, and changing most at 1.81), −0.10 to +0.09 Å for Sr–O (2.49 to 2.71 Å long, and changing most at 2.51) and −0.10 to −0.01 Å for Sr–F (2.54 to 2.73 Å long, and changing most at 2.54).", "For the three strongest lines, the sites with at least 15% of the kinetic energy are: Sr1 (67%) and Sr2 (27%) in the A1g line at 212 cm⁻¹; O1 (45%) and Al (40%) in the A1g line at 715 cm⁻¹; Sr2 (40%), Sr1 (28%) and O2 (16%) in the A1g line at 140 cm⁻¹. An element's sites are numbered in the structure's order.", "A separate calculation of its harmonic spectrum, by frozen waves, found no imaginary mode at its own wavevectors."]}, "run_times": {"this_property": ["r²SCAN DFPT Γ-point phonons, permittivity and Born charges with their ground state (14 atoms, 50 k-points, further k-points of its own for the field's response): 26 s on 16 vCPUs (Intel Xeon).", "r²SCAN DFPT Raman tensors and χ⁽²⁾ with their ground state (14 atoms, 18 k-points, 50-point k-mesh for the density and further k-points of its own for the field's response): 76 s on 16 vCPUs (Intel Xeon).", "Together these used 27 vCPU-minutes."]}}